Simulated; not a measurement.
{"formula": "SrMoO4", "space_group": "I4_1/a", "property": "the elastic constants, and the bulk, shear and Young's moduli, in a hybrid", "method": {"name": "small strains in a hybrid, starting from the crystal as relaxed in B3LYP", "program": "dft", "run_in": "B3LYP", "as_run": ["The DFT code strained the relaxed crystal in B3LYP. Its stresses are corrected for a coarse k-mesh by runs of r²SCAN."], "in_general": "The crystal is strained slightly along each independent direction, in the hybrid that relaxed it and its own magnetic order. Each cell's atoms are relaxed on a coarse k-mesh, and r²SCAN's change of stress on a fine one corrects for that, except in a magnetic or correlated insulator, or where a strain nearly closes r²SCAN's gap. The moduli are Hill's means at 0 K. The DFT code relaxes the crystal and each strained cell's atoms, and gives the stresses. Our own scripts combine them and fit the constants."}, "notes": ["The DFT code strained the relaxed crystal in B3LYP. Its stresses are corrected for a coarse k-mesh by runs of r²SCAN."], "values": {"bulk_modulus_in_GPa": 65, "shear_modulus_in_GPa": 33, "Young's_modulus_in_GPa": 84}, "structure": {"origin_choice": 2, "cell": {"a": 5.472, "c": 12.189}, "sites": [["Sr", "4a", 0, 0.25, 0.125], ["Mo", "4b", 0, 0.25, 0.625], ["O", "16f", 0.132, 0.0137, 0.7049]], "relaxed_in": "B3LYP", "starting_structure": "a measured one from the Crystallography Open Database"}, "notes_on_the_results": {"notes": ["Elastic constants in GPa (atoms relaxed under strains of about 1%, x along a and y in the plane of a and b): C₁₁ = 112, C₁₂ = 49.5, C₁₃ = 42.3, C₃₃ = 98.0, C₄₄ = 32.7, C₆₆ = 38.5, C₁₆ = −9.3.", "A polycrystal, by Hill's mean: bulk modulus 65.3 GPa, shear modulus 32.7 GPa, Young's modulus 84.0 GPa, Poisson's ratio 0.29.", "Held at the hybrid's lattice and not its own, and with its atoms relaxed, r²SCAN gives a bulk modulus of 60.0 GPa and a shear modulus of 31.6 GPa."]}, "run_times": {"this_calculation": ["r²SCAN relaxation in a fixed cell for the elastic constants, 5 runs (12 atoms, 128 k-points): from 7 s (4 steps) to 30 s (6 steps) on 16 vCPUs (AMD EPYC), summing to 1.7 min.", "B3LYP relaxation in a fixed cell for the elastic constants, 4 runs (12 atoms, 16 k-points): from 18 s (1 step) to 75 s (4 steps) on 16 vCPUs, summing to 3.4 min.", "r²SCAN single point for the elastic constants, 8 runs (12 atoms): from 2 s (16 k-points) to 9 s (128 k-points) on 4 vCPUs (AMD EPYC), summing to 41 s.", "Together these used 83 vCPU-minutes."]}}